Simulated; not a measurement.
{"formula": "SrBi2Nb2O9", "space_group": "Cmc2_1", "property": "the band gap in the modified Becke–Johnson potential, a semilocal stand-in for a hybrid", "method": {"name": "the mBJ potential, starting from the crystal as relaxed in r²SCAN", "program": "VASP 6.6.1", "run_in": "mBJ", "in_general": "Tran and Blaha's potential (2009) is made for gaps. It is self-consistent on the ground state's structure and magnetic order, without spin–orbit coupling. In our tests against measured gaps, it erred by 0.2 eV without bias for 29 common s–p semiconductors, where r²SCAN was 0.55 too low. mBJ averaged 0.7 too low for wide-gap insulators, 0.4 for empty d shells and 1.3 for copper(I). Open d shells can be far off. VASP gives the potential and its levels, and our own scripts find the band edges.", "caveats": ["The authors of mBJ fitted its two parameters to the measured band gaps of 23 solids, and this crystal may have been among them."]}, "structure": {"cell": {"a": 24.981, "b": 5.573, "c": 5.591}, "sites": [["Sr", "4a", 0, 0.25, 0], ["Bi", "8b", 0.1998, 0.2188, 0.078], ["Nb", "8b", 0.0835, 0.2504, 0.4966], ["O", "4a", 0, 0.297, 0.4636], ["O", "8b", 0.0675, 0.0188, 0.7378], ["O", "8b", 0.0847, 0.4754, 0.1987], ["O", "8b", 0.1567, 0.1833, 0.4613], ["O", "8b", 0.2501, 0.479, 0.2829]], "relaxed_in": "r²SCAN", "starting_structure": "a calculated one from the Materials Project"}, "values": {"band_gap_in_mBJ_in_eV": 3.01, "excess_of_the_least_direct_gap_over_the_band_gap_in_mBJ_in_eV": 0}, "notes_on_the_results": {"notes": ["Band gap in mBJ, by VASP, on the structure that r²SCAN gave: 3.01 eV, direct, at the zone-boundary point k = (1, 0, 0). Here k is in the reciprocal axes of the conventional cell.", "The potential's strength c, which follows from the cell's mean of |∇ρ|/ρ, is 1.39. Becke and Johnson's own potential has c = 1.", "Band gap in r²SCAN itself, by our DFT code in the ground state: 2.82 eV, direct, at the zone-boundary point k = (1, 0, 0)."]}, "run_times": {"this_calculation": ["VASP, mBJ ground state and band-edge search (28 atoms, 36 k-points): 18 min on 16 vCPUs (AMD EPYC)."]}}